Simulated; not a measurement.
{"formula": "AsP3O9", "space_group": "Cc", "property": "elastic stiffness", "method": {"name": "r²SCAN, from the stresses under strains of about 1% with the atoms relaxed, at 0 K", "program": "dft", "known_error": "In our tests of r²SCAN on semiconductors and insulators without moments, the bulk modulus was typically 6% from the measured one (167 crystals), and the shear modulus 4%, mostly too high (57)."}, "notes": ["The constants are the independent ones, in Voigt's notation, with x along a and y in the plane of a and b.", "The first three moduli are a polycrystal's, as Hill's means of Reuss's and Voigt's bounds, and they give the sound speeds and the Debye temperature. The hydrostatic bulk modulus is a single crystal's, in the limit of zero pressure. The minimum conductivity is Cahill's estimate of what vibrations alone would carry in the same solid fully disordered, at high temperature, and isn't the crystal's.", "An elastically stable crystal can still have unstable vibrations.", "The remaining notes are on the crystal's structure and ground state.", "The gap in r²SCAN is typically 20 to 30% too narrow, by our tests."], "caution": "Some of these results are doubtful; see the notes after them.", "values": {"bulk_modulus_GPa": 34.2, "shear_modulus_GPa": 25.5, "young_modulus_GPa": 61.3, "poisson_ratio": 0.2, "elastically_stable": true, "elastic_constants_GPa": {"C11": 94.7, "C12": 28.7, "C13": 11.3, "C22": 108, "C23": 24.6, "C33": 36.8, "C44": 19.9, "C55": 22.9, "C66": 43.5, "C15": -16.6, "C25": 1.6, "C35": -6.2, "C46": 6.6}, "density_g_per_cm3": 3.12, "hydrostatic_bulk_modulus_GPa": 27.4, "bulk_modulus_bounds_GPa": [27.4, 41.0], "shear_modulus_bounds_GPa": [22.1, 28.9], "universal_anisotropy_index": 2.0, "bulk_over_shear_modulus": 1.34, "young_moduli_along_x_y_z_GPa": [74.4, 82.5, 29.3], "linear_compressibilities_along_x_y_z_per_TPa": [9.76, 0.48, 26.2], "longitudinal_sound_speed_km_per_s": 4.68, "transverse_sound_speed_km_per_s": 2.86, "mean_sound_speed_km_per_s": 3.16, "debye_temperature_K": 402, "minimum_lattice_thermal_conductivity_W_per_m_K": 1.1}, "structure": {"cell": {"a": 13.294, "b": 6.799, "c": 9.454, "beta": 128.95}, "sites": [["As", "4a", 0, 0.2526, 0], ["P", "4a", 0.1352, 0.0749, 0.8059], ["P", "4a", 0.2325, 0.4139, 0.7127], ["P", "4a", 0.3538, 0.1062, 0.6594], ["O", "4a", 0.0291, 0.0863, 0.8154], ["O", "4a", 0.1304, 0.0881, 0.1912], ["O", "4a", 0.1424, 0.424, 0.0827], ["O", "4a", 0.145, 0.2759, 0.7321], ["O", "4a", 0.2563, 0.2884, 0.5906], ["O", "4a", 0.2714, 0.0536, 0.0025], ["O", "4a", 0.3522, 0.4682, 0.8923], ["O", "4a", 0.3881, 0.0346, 0.8318], ["O", "4a", 0.4669, 0.1605, 0.6652]], "relaxed_in": "r²SCAN", "starting_structure": "a calculated one from the Alexandria database"}, "ground_state": {"method": "r²SCAN", "program": "dft", "energy_above_hull_meV_per_atom": 12, "magnetic_order": "none"}, "notes_on_the_results": {"notes": ["The crystal is so anisotropic that its polycrystal's bulk modulus, and what follows from that, is only a rough guide."]}, "run_times": {"this_property": ["r²SCAN relaxation in a fixed cell for the elastic constants, 9 runs (26 atoms, 60 k-points): from 23 s (5 steps) to 71 s (9 steps) on 16 vCPUs (AMD EPYC), summing to 6.6 min."]}}